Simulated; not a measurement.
{"formula": "Co2Fe3V(PO4)6", "space_group": "P1", "property": "Bader charges", "method": {"name": "r²SCAN+U (U = 2.3 eV on Co, 2.5 eV on Fe and 1 eV on V), with Bader's analysis of the density", "program": "our DFT code", "known_error": "In our tests on over 100 crystals, our DFT code's and VASP's mean charges of an element differed by 0.01 e in the median, and by about 0.3 e at most, in perchlorates, where our DFT code's match a calculation with all the electrons."}, "notes": ["Sites are numbered by element in the order of the structure's list, and are given only where an element's atoms differ by 0.05 e or more.", "A Bader charge is not an oxidation state: in a salt it's usually smaller, and in an alloy it also counts how the atoms share the space.", "Our own script averages the atoms' charges, and gives any maximum of the density on a bond between two like atoms of a non-metal or metalloid to those atoms.", "The remaining notes are on the crystal's structure and ground state.", "In our tests on oxides, the gap in r²SCAN with a U missed measured ones by 0.5 eV on average, and was about as often too wide as too narrow.", "r²SCAN+U can choose the wrong magnetic order, or give one to a crystal that really has none.", "With a U, an order of the d orbitals can distort a crystal far more than it really does."], "caution": "The crystal's structure or ground state is in some doubt; see the notes after the results.", "values": {"mean_charges_e": {"Co": 1.52, "Fe": 2.07, "V": 2.46, "P": 3.9, "O": -1.46}, "charges_of_unlike_sites_e": {"O1": -1.5, "O2": -1.49, "O3": -1.5, "O4": -1.5, "O5": -1.29, "O6": -1.5, "O7": -1.43, "O8": -1.5, "O9": -1.28, "O10": -1.5, "O11": -1.5, "O12": -1.42, "O13": -1.29, "O14": -1.5, "O15": -1.5, "O16": -1.41, "O17": -1.49, "O18": -1.5, "O19": -1.5, "O20": -1.5, "O21": -1.49, "O22": -1.5, "O23": -1.5, "O24": -1.5}, "mean_basin_volumes_Å3": {"Co": 10.6, "Fe": 7.4, "V": 6.3, "P": 2.8, "O": 15.0}}, "structure": {"cell": {"a": 8.4, "b": 8.422, "c": 8.424, "alpha": 60.92, "beta": 60.97, "gamma": 60.97}, "sites": [["Co", "1a", 0, 0, 0], ["Co", "1a", 0.4994, 0.498, 0.498], ["Fe", "1a", 0.1409, 0.1416, 0.1409], ["Fe", "1a", 0.6425, 0.6435, 0.6426], ["Fe", "1a", 0.8548, 0.854, 0.8539], ["V", "1a", 0.3534, 0.3527, 0.3513], ["P", "1a", 0.0447, 0.7446, 0.4532], ["P", "1a", 0.2453, 0.5434, 0.9519], ["P", "1a", 0.4541, 0.0453, 0.744], ["P", "1a", 0.543, 0.9525, 0.2454], ["P", "1a", 0.7447, 0.4542, 0.0442], ["P", "1a", 0.9531, 0.2451, 0.5432], ["O", "1a", 0.0013, 0.1715, 0.3899], ["O", "1a", 0.0138, 0.7998, 0.6152], ["O", "1a", 0.0576, 0.9061, 0.2575], ["O", "1a", 0.0899, 0.7393, 0.9503], ["O", "1a", 0.1227, 0.3189, 0.4837], ["O", "1a", 0.1718, 0.3902, 0.9988], ["O", "1a", 0.247, 0.5819, 0.428], ["O", "1a", 0.257, 0.0599, 0.9038], ["O", "1a", 0.3178, 0.4832, 0.1225], ["O", "1a", 0.3906, 0.0002, 0.1701], ["O", "1a", 0.4085, 0.5544, 0.7596], ["O", "1a", 0.4309, 0.2464, 0.5797], ["O", "1a", 0.4826, 0.1227, 0.3181], ["O", "1a", 0.4986, 0.8915, 0.6711], ["O", "1a", 0.5522, 0.76, 0.4087], ["O", "1a", 0.5804, 0.4286, 0.2453], ["O", "1a", 0.6153, 0.015, 0.8006], ["O", "1a", 0.6721, 0.4984, 0.8901], ["O", "1a", 0.7404, 0.9498, 0.0914], ["O", "1a", 0.7593, 0.4073, 0.5542], ["O", "1a", 0.7991, 0.6158, 0.0157], ["O", "1a", 0.8913, 0.6712, 0.4966], ["O", "1a", 0.9052, 0.2583, 0.0586], ["O", "1a", 0.9517, 0.0897, 0.7394]], "relaxed_in": "r²SCAN+U (U = 2.3 eV on Co, 2.5 eV on Fe and 1 eV on V)", "starting_structure": "a calculated one from the Materials Project"}, "ground_state": {"method": "r²SCAN+U", "program": "our DFT code", "energy_above_hull_meV_per_atom": 28, "magnetic_order": "ferrimagnetic", "kind_of_order_is_decided_in_this_method": false}, "notes_on_the_results": {"notes": ["The remaining notes are on the crystal's structure and ground state.", "The crystal's structure is within 0.1 Å of space group R3.", "The crystal's relaxation began in space group R3 with 36 atoms in the primitive cell, and didn't keep that symmetry.", "The magnetic order is undecided, since the lowest states are too close to rank with confidence."]}, "run_times": {"this_property": ["Our DFT code, r²SCAN+U single point with Bader charges (36 atoms, 144 k-points, spin-polarised): 5.7 min on 16 vCPUs (AMD EPYC)."]}}